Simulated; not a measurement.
{"property": "adsorption energy", "adsorbate": "HF", "adsorbate_name": "hydrogen fluoride", "adsorbate_formula": "HF", "surface": "TiN(111), with a full layer of O in the places of the next N, and H on one O in three", "series": ["Adsorption of the hydrides of C, N, O and F on TiN(111), with a full layer of O in the places of the next N, and H on one O in three, changing the element", "Adsorption of the hydrogen halides on TiN(111), with a full layer of O in the places of the next N, and H on one O in three, changing the halogen", "Adsorption of fluorinating gases on TiN(111), with a full layer of O in the places of the next N, and H on one O in three, changing the gas", "Adsorption of HF on the metals, nitrides and oxides that meet in selective deposition, changing the surface", "Adsorption of HF on TiN(111), changing how the surface is ended"], "definition": "The energy of the slab with one adsorbate, less those of the relaxed clean slab and the free adsorbate, so that a negative one means binding. It has no zero-point, thermal or spin–orbit term.", "method": "Plane-wave PAW DFT, with a dipole correction and Gaussian smearing of 0.2 eV, extrapolated to none. r²SCAN+rVV10 relaxed the slabs at a cutoff of 570 eV with a shifted 2×2 mesh, and their energies are single points with a shifted 3×3 mesh. rev-vdW-DF2 and vdW-DF2 each relaxed the lowest structure and its references again, with no search of its own (so a looser form may be lower in it) and with the slab scaled to its own lattice, at 510 eV (570 for vdW-DF2). The free adsorbate is in a box, at Γ with 0.01 eV of smearing. The DFT code's cutoffs are the middle of a smooth edge, and its single points have its search for lower electronic states. The slab's runs have no spin.", "slab": "The slab was cut from the bulk crystal, with 7 atomic layers, of which 4 are Ti. The lowest 3 are held at the bulk's places. A held layer of O covers its back. Its cell has 48 Ti, 36 N, 24 O and 4 H, and one adsorbate on one side, which is 1.08 per nm².", "search": "The learned potential PET-MAD with D3 and another learned potential proposed poses from 208 starts and 24 further moves. DFT took a few steps in 7 trials, and went on to relax 3. The search was for the whole molecule, and didn't look for its reactions, whose products may lie much lower. Starts were put in contact, so a barrier may lie between the gas and a structure here.", "known_errors": "This sort of face wasn't checked against measurements. On others r²SCAN+rVV10 mostly bound small adsorbates too strongly, with mean errors of 23% for atoms, radicals and CO on bare metals, 31% for other molecules there and 41% on bare conducting compounds. Against the RPA on its own structures, on Cu, Ru, Mo and TiN, r²SCAN+rVV10 bound molecules more strongly by 0.42 eV on average (44%, in 38 cases), and atoms and radicals by 0.45 eV (12%, in 17). rev-vdW-DF2 did so by 21% and 13%. In 70 random cases, two searches that were at least as thorough as this one differed by over 0.05 eV in five (by up to 1.2 eV, or about 50%), and in a sixth only one of them found a minimum with the molecule whole. So a lower structure is missed in a few per cent or more. In 25 cases, 1.3 to 2 times the area moved the energy by 0.02 eV on average (1%), and 0.19 at most. On ten metallic faces two more held layers moved CO's and O's energies by 0.06 eV on average (2%), and by 0.13 at most.", "notes": ["The full, ordered layer is an idealised ending."], "adsorption_energy_eV": {"r²SCAN+rVV10": -0.68, "rev-vdW-DF2": -0.62, "vdW-DF2": -0.56}, "agreement": "The 3 functionals agree on the sign. They span 0.12 eV, or 18% of r²SCAN+rVV10's value.", "log10_of_the_desorption_rate_per_s": {"about": "Only an estimate, which takes the binding energy for the barrier. Its prefactor of 1e15 per second is assumed, and could be off by two or three powers of ten. Each 0.1 eV of error in the energy is about another, and r²SCAN+rVV10 mostly binds too strongly, so the true rate is probably higher, and may lie outside the range. A reaction may come first.", "150 °C": {"r²SCAN+rVV10": 7, "range_over_the_functionals": [7, 8]}, "300 °C": {"r²SCAN+rVV10": 9, "range_over_the_functionals": [9, 10]}}, "in_r²SCAN+rVV10": {"geometry": {"about": "A bond here is a distance within 0.4 Å of the sum of two covalent radii, or 0.3 Å with H.", "binding": "No atom of it is within bonding distance of the surface. It donates 1 hydrogen bond and accepts 1 hydrogen bond.", "hydrogen_bonds_ang": [{"adsorbate F–H···O": 1.54}, {"surface O–H···F": 1.87}], "height_of_its_lowest_F_over_the_outermost_O_ang": 2.15, "its_most_changed_bonds_free_and_adsorbed_ang": {"F–H": [[0.921, 0.971]]}, "largest_move_in_the_slab_but_for_H_ang": {"Ti": 0.04}, "shortest_distance_to_its_periodic_images_ang": 9.86}, "parts_of_the_energy_eV": {"straining_the_slab": 0.07, "straining_the_adsorbate": 0.07, "joining_the_two_in_those_shapes": -0.82}, "rVV10's_term_within_the_whole_eV": -0.08, "bader_charges_e": {"net_on_the_adsorbate's_atoms": -0.05, "at_its_closest_bonds_before_and_after": {"adsorbate H": [0.72, 0.73], "surface O (which had bonds to 3 Ti)": [-1.23, -1.28], "surface H (which had bonds to 1 O)": [0.61, 0.65], "adsorbate F": [-0.72, -0.78]}}, "dipole_of_the_free_adsorbate_debye": 1.79, "work_function_clean_and_covered_eV": [3.53, 4.25], "d_band_centre_of_the_clean_site_from_the_fermi_level_eV": {"Ti": 0.76}, "vibrations": {"about": "Harmonic and unscaled. The slab is fixed. Modes against the surface are rough, and those under 100 cm⁻¹ aren't listed.", "free_per_cm": [4092], "adsorbed_per_cm": [3008, 993, 863, 224, 126], "change_of_zero_point_energy_on_adsorption_eV": 0.07}, "structure": {"about": "In Å, from the slab's nearest atom, with z along the outward normal.", "cell_ang": [[10.347, 0.0, 0.0], [-5.174, 8.961, 0.0], [0.0, 0.0, 27.0]], "adsorbate": ["F -0.04 1.25 2.16", "H -0.03 0.65 1.39"], "nearest_atoms_of_the_slab": ["O 0.00 0.00 0.00", "H -0.01 2.74 1.02", "O 0.00 2.96 0.07", "Ti 0.91 1.44 -1.09", "Ti -1.69 0.06 -1.07", "O -2.58 1.48 -0.04", "O 2.59 1.48 -0.05", "H -2.59 -1.50 1.04", "Ti 0.79 -1.50 -1.06", "H 2.59 -1.51 1.04", "O -2.59 -1.50 0.08", "O 2.59 -1.50 0.08", "Ti -1.79 2.98 -1.04", "N -0.86 1.49 -2.25"]}}, "as_the_other_functionals_relaxed_it": {"rev-vdW-DF2": {"lattice_longer_by_percent": 0.1, "distance_from_its_H_to_Ti_ang": 2.8}, "vdW-DF2": {"lattice_longer_by_percent": 2.5, "distance_from_its_H_to_Ti_ang": 2.92}}, "orbital_levels_from_the_vacuum_eV": {"about": "An empty level within 1.2 eV of the vacuum is left out.", "r²SCAN+rVV10": {"free_adsorbate": {"highest_filled": -10.07}}}, "runs_below": "They are those on the slab with its adsorbate, and any that ran out of memory. The references' had like inputs, and are left out with their warnings. The first steps were stopped after six on purpose, which the DFT code can call a failure.", "run_times": ["relaxations with a learned potential, and not DFT (114 atoms): 18 s on one shared H100.", "search for poses with the learned potential PET-MAD-S 1.6.0 and D3 (114 atoms): 922 s on 16 vCPUs (AMD EPYC).", "r²SCAN+rVV10 first steps from several poses in the DFT code, 2 runs (114 atoms): 663 to 759 s each on 8 vCPUs (AMD EPYC).", "r²SCAN+rVV10 relaxation, 3 runs (114 atoms): 85 to 273 s each on 8 vCPUs (AMD EPYC).", "r²SCAN+rVV10 forces at displaced structures, for vibrations, in the DFT code (114 atoms): 808 s on 8 vCPUs (AMD EPYC).", "r²SCAN+rVV10 single point (114 atoms): 566 s on 8 vCPUs (AMD EPYC).", "rev-vdW-DF2 relaxation (114 atoms): 135 s on 8 vCPUs (AMD EPYC).", "rev-vdW-DF2 single point (114 atoms): 104 s on 8 vCPUs (AMD EPYC).", "vdW-DF2 relaxation (114 atoms): 158 s on 8 vCPUs (AMD EPYC).", "vdW-DF2 single point (114 atoms): 156 s on 8 vCPUs (AMD EPYC)."]}